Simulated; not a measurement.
{"material": "Ti₅Si₃ on AlSb(110)", "family": "semiconductors under one contact", "design": {"semiconductor": "AlSb", "face": "(110)", "contact": "Ti5Si3"}, "name": "Ti₅Si₃ on AlSb(110)", "semiconductor": "AlSb", "semiconductor_face": "(110)", "contact": "Ti5Si3", "contact_structure": "Mn₅Si₃ type", "contact_space_group": "P6_3/mcm", "spin": "none, so any magnetic order is left out", "terminating_element": null, "segregated_element": null, "method": "Periodic cells of alternating semiconductor and contact, each with two interfaces and its own orientation of the contact, which takes the strain. The learned potential PET-MAD chose each cell's endings and arrangement. Our DFT code then relaxed all but the semiconductor's middle in r²SCAN (PAW, 480 eV). A barrier joins r²SCAN's Fermi level to the bulk's HSE06 band edges through the electrostatic potential in that middle, with spin–orbit coupling in the valence edge. It and the interface energy are means of the cell's two interfaces. The interface energy is against the bulk semiconductor and the strained contact, whose strain energy is the learned potential's, at the chemical potentials given, which are in the middle of any range that is left free, and against the pure element for any added atoms. That with no reservoir has each cell at the potentials that favour it least, of those that the two crystals allow. A relaxation has settled once its forces are under 0.12 eV/Å and the next step promises under 0.03 eV, or once they are under 0.35 eV/Å and two steps have gained under 0.03 eV.", "check_against_measurements": {"summary": "The calculated electron barriers were compared with 84 published values, for cleanly laid metals and a few silicides on 16 semiconductors, and their difference between two semiconductors under one contact was 0.42 eV off (root mean square), or 0.38 eV without two partly finished cases. Diamond, SiC, GaN and ZnO were then set aside, as their barriers had been 0.6 to 1.2 eV off in separate checks of changing the contact, and on the other eleven it was 0.30 eV off, against 0.58 eV for predicting none, with barriers that were 0.16 eV too low on average, and nearly 0.4 eV on ZnS, ZnTe and CdTe. The difference between two contacts on one III–V crystal was worse than predicting none, and so was that between two nitrides or other such compounds on Si or Ge. On Ge, counting a later comparison, six of the seven contacts that were calculated under 0.35 eV measure 0.49 to 0.60. The ordered alloys, InAs, GaSb, AlSb, AlP, BP, BAs, BeTe, CdSe, the polar faces of CdS, compound contacts on any of these but Si and Ge, hole barriers, interface energies and the effect of changing the face are unchecked.", "properties": {"electron barrier": {"bar": "missed, with an error in a change of 0.42 eV, against a bar of 0.40 and 1.50 for predicting no change, once two partly finished cases are counted", "least_change_taken_as_resolved": "0.45 eV"}}, "failed": {"a barrier's change between two contacts on one III–V crystal": "an error in a change of 0.22 eV, against a bar of 0.40 and 0.17 for predicting no change", "a barrier's change between two nitrides or other such compounds on Si or Ge": "an error in a change of 0.36 eV, against a bar of 0.40 and 0.26 for predicting no change"}}, "notes": ["every interface is clean and at 0 K; the search lets the outer 3 to 4 Å of each crystal mix, which for a reactive metal can take up most or all of the contact, as that may be only 11 Å thick", "the search is short and can miss the lowest arrangement, and the barriers have no image lowering or band bending", "the k-mesh is shifted to leave out the zone's centre, so states at a band's very edge aren't sampled; a negative barrier means that the Fermi level lies in the band, and its size is rough", "VASP supplied the band edges' small steps from the k-mesh to the true extrema, and the spin–orbit shift"], "electron_barrier_eV": 0.87, "hole_barrier_eV": 0.71, "hse06_band_gap_eV": 1.57, "interface_energy_J_per_m2": 1.1, "interface_energy_with_no_reservoir_J_per_m2": 1.4, "values_are": "means over the cells", "cells_without_a_result": 0, "barrier_standard_error_eV": 0.1, "barrier_standard_error_is": "from the 0.14 eV by which such a contact's cells usually scatter", "chemical_potentials_against_the_elements_eV": {"Al": -0.27, "Sb": -0.27, "Ti": -0.65, "Si": -1.08}, "cells": [{"contact_face": "(10-10)", "contact_strains_percent": [4.7, 1.7], "area_angstrom2": 81.0, "formula": "Al38Sb38Si32Ti58", "electron_barrier_eV": 0.95, "hole_barrier_eV": 0.62, "interface_energy_J_per_m2": 0.95, "rough_electron_barriers_at_the_semiconductors_upper_and_lower_faces_from_the_field_in_its_middle_eV": [0.89, 1.02], "k_mesh": [4, 4, 1], "largest_force_eV_per_angstrom": 0.081, "relaxation_settled": true, "thickest_mixed_layer_angstrom": 0.4, "contact_atoms": 90, "contact_atoms_over_3.6_angstrom_from_the_semiconductors": 66, "structure_from_the_learned_potential": {"lattice_angstrom": [[4.37, 6.18, 0.0], [-8.74, 6.18, 0.0], [0.689, -2.847, 44.335]], "species": ["Ti", "Ti", "Ti", "Ti", "Ti", "Ti", "Ti", "Ti", "Si", "Si", "Si", "Si", "Si", "Si", "Si", "Si", "Ti", "Ti", "Ti", "Ti", "Ti", "Ti", "Ti", "Ti", "Al", "Al", "Ti", "Sb", "Al", "Sb", "Sb", "Sb", "Al", "Al", "Al", "Sb", "Sb", "Al", "Sb", "Al", "Sb", "Al", "Sb", "Al", "Sb", "Al", "Al", "Al", "Al", "Sb", "Sb", "Sb", "Al", "Al", "Al", "Sb", "Sb", "Sb", "Al", "Al", "Al", "Sb", "Sb", "Sb", "Al", "Al", "Al", "Sb", "Sb", "Sb", "Al", "Al", "Al", "Sb", "Sb", "Sb", "Al", "Al", "Al", "Sb", "Sb", "Sb", "Sb", "Al", "Al", "Al", "Sb", "Sb", "Al", "Al", "Sb", "Sb", "Al", "Sb", "Sb", "Sb", "Sb", "Al", "Sb", "Ti", "Al", "Al", "Ti", "Ti", "Ti", "Ti", "Ti", "Ti", "Ti", "Ti", "Si", "Si", "Si", "Si", "Si", "Si", "Si", "Si", "Ti", "Ti", "Ti", "Ti", "Ti", "Ti", "Ti", "Ti", "Si", "Si", "Si", "Si", "Ti", "Ti", "Ti", "Ti", "Ti", "Ti", "Ti", "Ti", "Ti", "Ti", "Ti", "Ti", "Si", "Si", "Si", "Si", "Si", "Si", "Si", "Si", "Ti", "Ti", "Ti", "Ti", "Ti", "Ti", "Ti", "Ti", "Si", "Si", "Si", "Si", "Ti", "Ti", "Ti", "Ti"], "cartesian_positions_angstrom": [[-6.006, 9.621, -17.668], [-0.474, 3.541, -17.647], [-1.617, 6.568, -17.584], [-4.869, 6.597, -17.56], [3.324, 6.584, -17.101], [-3.208, 11.24, -17.039], [1.113, 8.111, -17.034], [-1.064, 9.656, -16.994], [-3.002, 4.58, -16.667], [-3.512, 8.605, -16.66], [0.946, 5.452, -16.66], [-7.395, 7.71, -16.633], [-5.219, 10.748, -15.505], [-1.232, 2.384, -15.467], [-0.805, 7.641, -15.262], [-5.649, 5.497, -15.248], [-3.266, 6.587, -14.998], [-1.016, 5.009, -14.962], [-5.456, 8.136, -14.871], [1.136, 3.501, -14.772], [1.753, 6.583, -14.429], [-8.184, 6.532, -14.426], [-2.786, 9.77, -14.399], [-3.765, 3.481, -14.397], [-5.553, 10.67, -13.137], [-1.087, 2.74, -13.088], [-5.187, 5.698, -12.719], [-2.43, 5.304, -12.648], [0.459, 5.197, -12.494], [-3.904, 8.108, -12.479], [-7.053, 8.026, -12.298], [-1.108, 9.061, -12.151], [-3.307, 11.374, -12.011], [1.259, 7.719, -11.999], [-2.357, 3.088, -9.983], [-0.059, 4.578, -9.877], [-4.404, 4.933, -9.818], [2.067, 3.037, -9.821], [-4.424, 10.696, -9.718], [-2.05, 9.435, -9.562], [-2.202, 1.602, -7.702], [0.067, 6.145, -7.679], [-6.58, 7.694, -7.638], [4.313, 6.21, -7.628], [-2.107, 7.675, -7.602], [-4.347, 6.263, -7.565], [-2.185, 9.27, -5.463], [-6.555, 9.27, -5.463], [-2.185, 3.09, -5.463], [-4.37, 4.635, -5.463], [-4.37, 10.816, -5.463], [0.0, 4.635, -5.463], [-4.37, 6.18, -3.278], [-4.37, 12.361, -3.278], [0.0, 6.18, -3.278], [-2.185, 7.725, -3.278], [-6.555, 7.725, -3.278], [2.185, 7.725, -3.278], [-2.185, 9.27, -1.092], [-6.555, 9.27, -1.092], [-2.185, 3.09, -1.092], [-4.37, 4.635, -1.092], [-4.37, 10.816, -1.092], [0.0, 4.635, -1.092], [-4.37, 6.18, 1.092], [-8.74, 6.18, 1.092], [0.0, 6.18, 1.092], [-2.185, 7.725, 1.092], [-6.555, 7.725, 1.092], [2.185, 7.725, 1.092], [-2.185, 9.27, 3.278], [-6.555, 9.27, 3.278], [-2.185, 3.09, 3.278], [-4.37, 4.635, 3.278], [-4.37, 10.816, 3.278], [0.0, 4.635, 3.278], [-4.37, 6.18, 5.463], [-8.74, 6.18, 5.463], [0.0, 6.18, 5.463], [-2.185, 7.725, 5.463], [-6.555, 7.725, 5.463], [2.185, 7.725, 5.463], [0.006, 4.499, 7.506], [-2.269, 3.131, 7.632], [-6.539, 9.236, 7.649], [-2.179, 9.283, 7.658], [-4.373, 10.796, 7.671], [-4.411, 4.706, 7.687], [0.21, 6.084, 9.557], [-0.031, 0.126, 9.728], [-1.961, 7.556, 9.754], [-2.204, 1.633, 9.824], [-4.436, 6.316, 9.851], [-6.64, 7.912, 9.943], [-5.288, 4.937, 11.972], [-0.011, 5.176, 12.055], [3.624, 5.283, 12.14], [-0.982, 8.34, 12.224], [-4.022, 8.576, 12.332], [-2.726, 6.089, 12.453], [1.696, 2.696, 12.612], [1.917, 7.865, 12.63], [-0.896, 3.679, 14.115], [-4.055, 3.673, 14.124], [-5.292, 6.838, 14.148], [0.133, 0.725, 14.152], [1.831, 5.294, 14.413], [-0.329, 6.857, 14.442], [-4.757, 9.933, 14.603], [-2.537, 8.333, 14.648], [-6.709, 4.813, 14.956], [-2.734, 5.708, 14.949], [1.593, 2.687, 15.072], [-2.295, 1.698, 15.088], [-0.102, 4.859, 16.286], [3.737, 5.738, 16.325], [-0.564, 8.78, 16.337], [-4.503, 7.933, 16.355], [-4.733, 5.262, 16.676], [-6.924, 6.81, 16.696], [-2.532, 3.736, 16.707], [-0.349, 2.198, 16.726], [-1.985, 6.838, 17.242], [-3.1, 9.895, 17.263], [2.397, 3.774, 17.298], [1.261, 6.792, 17.302], [-6.291, 5.368, 18.824], [-1.929, 2.286, 18.839], [-3.162, 5.194, 18.822], [1.227, 2.092, 18.837], [-0.325, 9.183, 18.826], [4.046, 6.094, 18.822], [-4.757, 7.554, 18.837], [-0.381, 4.475, 18.806], [-3.103, 9.897, 20.397], [1.271, 6.806, 20.404], [-1.983, 6.848, 20.396], [2.388, 3.756, 20.403], [-6.91, 6.822, 20.957], [-2.542, 3.74, 20.953], [-4.726, 5.281, 20.958], [-0.355, 2.191, 20.957], [-4.495, 7.923, 21.326], [-0.132, 4.831, 21.314], [-0.58, 8.82, 21.324], [3.787, 5.73, 21.322], [-6.684, 4.827, 22.682], [-2.314, 1.744, 22.678], [-2.767, 5.73, 22.679], [1.605, 2.64, 22.678], [-2.533, 8.371, 23.047], [1.82, 5.28, 23.042], [-4.726, 9.918, 23.052], [-0.356, 6.825, 23.047], [-5.285, 6.805, 23.592], [-0.912, 3.715, 23.605], [-4.165, 3.757, 23.612], [0.204, 0.667, 23.598], [-4.098, 8.446, 25.155], [0.244, 5.38, 25.179], [-0.954, 8.266, 25.18], [3.381, 5.208, 25.158], [-2.506, 6.09, 25.18], [1.859, 3.01, 25.177], [-2.568, 10.644, 25.188], [1.792, 7.56, 25.174]]}, "structure_relaxed_in_r2scan": {"lattice_angstrom": [[4.37, 6.18, 0.0], [-8.74, 6.18, 0.0], [0.696, -2.852, 44.36]], "species": ["Ti", "Ti", "Ti", "Ti", "Ti", "Ti", "Ti", "Ti", "Si", "Si", "Si", "Si", "Si", "Si", "Si", "Si", "Ti", "Ti", "Ti", "Ti", "Ti", "Ti", "Ti", "Ti", "Al", "Al", "Ti", "Sb", "Al", "Sb", "Sb", "Sb", "Al", "Al", "Al", "Sb", "Sb", "Al", "Sb", "Al", "Sb", "Al", "Sb", "Al", "Sb", "Al", "Al", "Al", "Al", "Sb", "Sb", "Sb", "Al", "Al", "Al", "Sb", "Sb", "Sb", "Al", "Al", "Al", "Sb", "Sb", "Sb", "Al", "Al", "Al", "Sb", "Sb", "Sb", "Al", "Al", "Al", "Sb", "Sb", "Sb", "Al", "Al", "Al", "Sb", "Sb", "Sb", "Sb", "Al", "Al", "Al", "Sb", "Sb", "Al", "Al", "Sb", "Sb", "Al", "Sb", "Sb", "Sb", "Sb", "Al", "Sb", "Ti", "Al", "Al", "Ti", "Ti", "Ti", "Ti", "Ti", "Ti", "Ti", "Ti", "Si", "Si", "Si", "Si", "Si", "Si", "Si", "Si", "Ti", "Ti", "Ti", "Ti", "Ti", "Ti", "Ti", "Ti", "Si", "Si", "Si", "Si", "Ti", "Ti", "Ti", "Ti", "Ti", "Ti", "Ti", "Ti", "Ti", "Ti", "Ti", "Ti", "Si", "Si", "Si", "Si", "Si", "Si", "Si", "Si", "Ti", "Ti", "Ti", "Ti", "Ti", "Ti", "Ti", "Ti", "Si", "Si", "Si", "Si", "Ti", "Ti", "Ti", "Ti"], "cartesian_positions_angstrom": [[-6.007, 9.632, -17.671], [-0.483, 3.545, -17.663], [-1.601, 6.582, -17.59], [-4.89, 6.584, -17.546], [3.318, 6.577, -17.102], [-3.211, 11.247, -17.04], [1.116, 8.118, -17.028], [-1.067, 9.651, -16.996], [-3.004, 4.591, -16.685], [-3.545, 8.615, -16.674], [0.948, 5.444, -16.672], [-7.424, 7.736, -16.644], [-5.222, 10.722, -15.494], [-1.195, 2.378, -15.476], [-0.806, 7.627, -15.241], [-5.669, 5.499, -15.23], [-3.285, 6.587, -14.988], [-1.023, 5.007, -14.984], [-5.488, 8.123, -14.872], [1.128, 3.518, -14.752], [1.752, 6.605, -14.448], [-8.202, 6.518, -14.46], [-2.778, 9.755, -14.41], [-3.805, 3.487, -14.422], [-5.569, 10.744, -13.116], [-1.096, 2.72, -13.095], [-5.18, 5.724, -12.704], [-2.439, 5.23, -12.668], [0.417, 5.231, -12.525], [-3.886, 8.121, -12.525], [-7.067, 8.03, -12.333], [-1.096, 9.095, -12.14], [-3.32, 11.41, -12.009], [1.268, 7.727, -12.009], [-2.365, 3.091, -9.966], [-0.043, 4.559, -9.894], [-4.404, 4.954, -9.809], [2.073, 2.992, -9.82], [-4.422, 10.678, -9.718], [-2.035, 9.453, -9.551], [-2.201, 1.596, -7.691], [0.065, 6.138, -7.687], [-6.573, 7.685, -7.623], [4.32, 6.205, -7.626], [-2.102, 7.684, -7.594], [-4.332, 6.266, -7.556], [-2.185, 9.27, -5.463], [-6.555, 9.27, -5.463], [-2.185, 3.09, -5.463], [-4.37, 4.635, -5.463], [-4.37, 10.816, -5.463], [0.0, 4.635, -5.463], [-4.37, 6.18, -3.278], [-4.37, 12.361, -3.278], [0.0, 6.18, -3.278], [-2.185, 7.725, -3.278], [-6.555, 7.725, -3.278], [2.185, 7.725, -3.278], [-2.185, 9.27, -1.092], [-6.555, 9.27, -1.092], [-2.185, 3.09, -1.092], [-4.37, 4.635, -1.092], [-4.37, 10.816, -1.092], [0.0, 4.635, -1.092], [-4.37, 6.18, 1.092], [-8.74, 6.18, 1.092], [0.0, 6.18, 1.092], [-2.185, 7.725, 1.092], [-6.555, 7.725, 1.092], [2.185, 7.725, 1.092], [-2.185, 9.27, 3.278], [-6.555, 9.27, 3.278], [-2.185, 3.09, 3.278], [-4.37, 4.635, 3.278], [-4.37, 10.816, 3.278], [0.0, 4.635, 3.278], [-4.37, 6.18, 5.463], [-8.74, 6.18, 5.463], [0.0, 6.18, 5.463], [-2.185, 7.725, 5.463], [-6.555, 7.725, 5.463], [2.185, 7.725, 5.463], [0.013, 4.514, 7.507], [-2.254, 3.134, 7.63], [-6.545, 9.235, 7.636], [-2.18, 9.278, 7.662], [-4.378, 10.792, 7.663], [-4.409, 4.699, 7.682], [0.234, 6.082, 9.569], [-0.06, 0.084, 9.751], [-1.952, 7.54, 9.754], [-2.195, 1.656, 9.834], [-4.424, 6.324, 9.838], [-6.657, 7.877, 9.906], [-5.287, 4.97, 11.972], [0.019, 5.204, 12.096], [3.647, 5.285, 12.195], [-1.06, 8.399, 12.249], [-4.069, 8.553, 12.322], [-2.704, 6.096, 12.442], [1.502, 2.549, 12.529], [1.966, 7.988, 12.6], [-0.896, 3.666, 14.121], [-4.031, 3.647, 14.137], [-5.289, 6.85, 14.164], [0.134, 0.728, 14.176], [1.824, 5.302, 14.404], [-0.313, 6.885, 14.427], [-4.75, 9.946, 14.602], [-2.56, 8.306, 14.645], [-6.69, 4.791, 14.926], [-2.705, 5.692, 14.938], [1.6, 2.718, 15.036], [-2.28, 1.674, 15.07], [-0.114, 4.875, 16.285], [3.715, 5.747, 16.334], [-0.584, 8.786, 16.342], [-4.513, 7.962, 16.364], [-4.732, 5.274, 16.667], [-6.926, 6.813, 16.677], [-2.533, 3.724, 16.699], [-0.338, 2.208, 16.716], [-1.995, 6.827, 17.233], [-3.103, 9.917, 17.264], [2.378, 3.782, 17.297], [1.26, 6.805, 17.302], [-6.3, 5.364, 18.824], [-1.928, 2.283, 18.839], [-3.151, 5.202, 18.824], [1.233, 2.103, 18.835], [-0.303, 9.208, 18.827], [4.062, 6.127, 18.826], [-4.771, 7.525, 18.836], [-0.392, 4.454, 18.805], [-3.091, 9.91, 20.419], [1.283, 6.821, 20.425], [-1.982, 6.839, 20.409], [2.387, 3.743, 20.422], [-6.905, 6.825, 20.956], [-2.538, 3.743, 20.954], [-4.725, 5.281, 20.954], [-0.352, 2.192, 20.959], [-4.485, 7.931, 21.318], [-0.123, 4.841, 21.308], [-0.58, 8.816, 21.321], [3.785, 5.722, 21.314], [-6.675, 4.84, 22.7], [-2.306, 1.755, 22.698], [-2.774, 5.728, 22.694], [1.602, 2.63, 22.696], [-2.528, 8.376, 23.055], [1.824, 5.28, 23.05], [-4.722, 9.918, 23.06], [-0.353, 6.827, 23.056], [-5.274, 6.822, 23.579], [-0.898, 3.73, 23.592], [-4.173, 3.746, 23.604], [0.195, 0.652, 23.583], [-4.096, 8.44, 25.168], [0.246, 5.371, 25.191], [-0.953, 8.275, 25.195], [3.382, 5.209, 25.171], [-2.486, 6.119, 25.196], [1.878, 3.025, 25.186], [-2.59, 10.628, 25.198], [1.77, 7.533, 25.188]]}}, {"contact_face": "(10-10)", "contact_strains_percent": [-1.3, -4.2], "area_angstrom2": 108.0, "formula": "Al53Sb50Si48Ti85", "electron_barrier_eV": 0.78, "hole_barrier_eV": 0.79, "interface_energy_J_per_m2": 1.25, "k_mesh": [4, 2, 1], "largest_force_eV_per_angstrom": 0.088, "relaxation_settled": true, "thickest_mixed_layer_angstrom": 0.7, "contact_atoms": 133, "contact_atoms_over_3.6_angstrom_from_the_semiconductors": 97, "structure_from_the_learned_potential": {"lattice_angstrom": [[8.74, 0.0, 0.0], [0.0, 12.361, 0.0], [-1.506, -0.975, 45.063]], "species": ["Ti", "Ti", "Ti", "Ti", "Ti", "Ti", "Ti", "Ti", "Ti", "Ti", "Ti", "Ti", "Si", "Si", "Si", "Si", "Si", "Si", "Si", "Si", "Si", "Si", "Si", "Si", "Ti", "Ti", "Ti", "Ti", "Ti", "Ti", "Ti", "Ti", "Ti", "Ti", "Ti", "Ti", "Al", "Al", "Al", "Al", "Al", "Sb", "Al", "Sb", "Al", "Sb", "Al", "Al", "Sb", "Sb", "Al", "Sb", "Sb", "Sb", "Al", "Sb", "Al", "Al", "Sb", "Sb", "Al", "Al", "Al", "Sb", "Al", "Sb", "Al", "Al", "Al", "Al", "Sb", "Sb", "Sb", "Sb", "Al", "Al", "Al", "Al", "Sb", "Sb", "Sb", "Sb", "Al", "Al", "Al", "Al", "Sb", "Sb", "Sb", "Sb", "Al", "Al", "Al", "Al", "Sb", "Sb", "Sb", "Sb", "Al", "Al", "Al", "Al", "Sb", "Sb", "Sb", "Sb", "Al", "Al", "Al", "Al", "Sb", "Sb", "Sb", "Sb", "Sb", "Sb", "Al", "Al", "Sb", "Al", "Al", "Sb", "Al", "Al", "Sb", "Al", "Sb", "Al", "Sb", "Sb", "Sb", "Ti", "Sb", "Sb", "Sb", "Sb", "Al", "Al", "Al", "Al", "Ti", "Ti", "Ti", "Ti", "Ti", "Ti", "Ti", "Ti", "Ti", "Ti", "Ti", "Ti", "Si", "Si", "Si", "Si", "Si", "Si", "Si", "Si", "Si", "Si", "Si", "Si", "Ti", "Ti", "Ti", "Ti", "Ti", "Ti", "Ti", "Ti", "Ti", "Ti", "Ti", "Ti", "Ti", "Ti", "Ti", "Ti", "Ti", "Ti", "Si", "Si", "Si", "Si", "Si", "Si", "Ti", "Ti", "Ti", "Ti", "Ti", "Ti", "Ti", "Ti", "Ti", "Ti", "Ti", "Ti", "Si", "Si", "Si", "Si", "Si", "Si", "Si", "Si", "Si", "Si", "Si", "Si", "Ti", "Ti", "Ti", "Ti", "Ti", "Ti", "Ti", "Ti", "Ti", "Ti", "Ti", "Ti", "Ti", "Ti", "Ti", "Ti", "Ti", "Ti", "Si", "Si", "Si", "Si", "Si", "Si"], "cartesian_positions_angstrom": [[2.215, 9.894, -17.882], [2.201, 6.799, -17.863], [5.086, 2.675, -17.842], [5.117, 5.787, -17.835], [7.992, 10.901, -17.822], [8.053, 1.683, -17.81], [3.654, 0.111, -17.335], [8.029, 6.29, -17.318], [5.134, 10.409, -17.318], [0.725, 4.212, -17.309], [2.167, 2.167, -17.303], [6.58, 8.36, -17.298], [6.18, 0.351, -16.882], [1.14, 12.206, -16.877], [0.364, 8.593, -16.855], [6.928, 4.005, -16.837], [4.056, 8.112, -16.81], [3.254, 4.473, -16.798], [3.232, 10.602, -15.651], [1.209, 6.055, -15.637], [4.036, 1.953, -15.604], [6.157, 6.504, -15.594], [6.979, 10.177, -15.456], [0.337, 2.409, -15.438], [8.039, 0.106, -15.041], [6.557, 2.145, -15.014], [0.758, 10.431, -14.954], [2.192, 8.356, -14.954], [3.682, 6.299, -14.876], [5.074, 4.206, -14.86], [5.073, 11.971, -14.649], [8.031, 4.751, -14.613], [2.172, 0.583, -14.576], [8.077, 7.83, -14.572], [5.069, 8.888, -14.474], [2.229, 3.754, -14.451], [1.288, 6.34, -13.257], [2.97, 10.628, -13.253], [4.307, 2.001, -13.225], [6.007, 6.234, -13.21], [0.866, 8.983, -12.558], [6.766, 0.56, -12.55], [0.546, 11.769, -12.514], [6.634, 3.604, -12.498], [3.648, 4.865, -12.44], [3.532, 7.796, -12.328], [5.393, 10.677, -12.24], [0.585, 4.144, -12.214], [6.929, 8.409, -12.055], [1.944, 1.826, -12.003], [2.145, 9.192, -10.042], [0.098, 10.931, -9.857], [4.303, 10.758, -9.805], [4.225, 4.649, -9.772], [6.519, 3.326, -9.738], [0.08, 4.648, -9.644], [6.615, 9.436, -9.594], [2.167, 3.006, -9.552], [6.549, 1.552, -7.724], [2.189, 7.802, -7.716], [4.415, 12.333, -7.648], [8.721, 12.369, -7.63], [4.316, 6.233, -7.62], [6.569, 7.683, -7.612], [0.061, 6.266, -7.558], [2.21, 1.411, -7.507], [2.185, 3.09, -5.463], [2.185, 9.27, -5.463], [6.555, 3.09, -5.463], [6.555, 9.27, -5.463], [0.0, 10.816, -5.463], [0.0, 4.635, -5.463], [4.37, 10.816, -5.463], [4.37, 4.635, -5.463], [4.37, 6.18, -3.278], [4.37, 0.0, -3.278], [0.0, 6.18, -3.278], [0.0, 0.0, -3.278], [2.185, 1.545, -3.278], [2.185, 7.725, -3.278], [6.555, 1.545, -3.278], [6.555, 7.725, -3.278], [6.555, 9.27, -1.092], [6.555, 3.09, -1.092], [2.185, 9.27, -1.092], [2.185, 3.09, -1.092], [4.37, 4.635, -1.092], [4.37, 10.816, -1.092], [0.0, 4.635, -1.092], [0.0, 10.816, -1.092], [0.0, 0.0, 1.092], [0.0, 6.18, 1.092], [4.37, 0.0, 1.092], [4.37, 6.18, 1.092], [6.555, 7.725, 1.092], [6.555, 1.545, 1.092], [2.185, 7.725, 1.092], [2.185, 1.545, 1.092], [2.185, 3.09, 3.278], [2.185, 9.27, 3.278], [6.555, 3.09, 3.278], [6.555, 9.27, 3.278], [0.0, 10.816, 3.278], [0.0, 4.635, 3.278], [4.37, 10.816, 3.278], [4.37, 4.635, 3.278], [4.37, 6.18, 5.463], [4.37, 0.0, 5.463], [0.0, 6.18, 5.463], [0.0, 0.0, 5.463], [2.185, 1.545, 5.463], [2.185, 7.725, 5.463], [6.555, 1.545, 5.463], [6.555, 7.725, 5.463], [8.725, 4.49, 7.494], [4.349, 4.557, 7.576], [6.513, 3.06, 7.61], [6.592, 9.357, 7.623], [0.049, 10.843, 7.656], [2.153, 3.021, 7.68], [2.213, 9.233, 7.72], [4.346, 10.852, 7.749], [4.604, 6.378, 9.459], [0.12, 6.023, 9.585], [6.888, 7.741, 9.698], [8.59, 0.046, 9.781], [2.255, 7.57, 9.84], [4.158, 0.141, 9.894], [6.333, 1.712, 9.896], [1.968, 1.758, 10.044], [8.286, 4.584, 11.868], [8.296, 1.699, 11.894], [4.89, 8.998, 11.949], [4.995, 5.601, 11.986], [8.613, 11.361, 12.479], [4.344, 11.841, 12.531], [7.453, 7.612, 12.575], [2.575, 7.412, 12.616], [5.677, 2.841, 12.643], [1.809, 3.151, 12.678], [6.472, 9.988, 14.086], [6.572, 0.649, 14.1], [0.675, 5.858, 14.091], [0.693, 8.993, 14.104], [3.608, 4.749, 14.106], [3.591, 1.688, 14.242], [6.581, 5.313, 14.348], [5.07, 7.39, 14.378], [7.99, 3.175, 14.39], [2.15, 11.516, 14.486], [3.552, 9.463, 14.504], [0.716, 1.173, 14.52], [7.545, 7.619, 15.068], [2.598, 7.14, 15.09], [5.503, 3.049, 15.122], [1.694, 3.506, 15.142], [8.393, 11.272, 15.209], [4.654, 11.685, 15.221], [4.704, 5.558, 16.324], [8.371, 5.047, 16.336], [5.442, 9.185, 16.359], [7.592, 1.434, 16.398], [1.744, 9.693, 16.399], [2.536, 0.935, 16.447], [0.693, 7.373, 16.818], [3.61, 3.256, 16.853], [5.072, 1.203, 16.88], [2.162, 5.325, 16.86], [7.962, 9.416, 16.873], [6.519, 11.489, 16.904], [6.553, 6.87, 17.357], [3.587, 7.87, 17.376], [6.51, 3.764, 17.397], [0.713, 2.75, 17.412], [3.612, 10.968, 17.453], [0.677, 12.002, 17.456], [2.78, 1.128, 19.025], [5.682, 9.339, 18.99], [8.594, 5.233, 18.979], [4.454, 5.405, 18.974], [7.349, 1.272, 19.007], [1.521, 9.498, 19.005], [4.926, 2.659, 19.031], [7.835, 10.869, 19.045], [2.006, 6.767, 19.015], [2.294, 3.873, 19.026], [5.197, 12.107, 19.046], [8.117, 7.964, 19.017], [6.548, 6.873, 20.671], [0.722, 2.76, 20.675], [3.63, 10.998, 20.686], [6.492, 3.749, 20.681], [0.666, 11.986, 20.683], [3.575, 7.869, 20.67], [2.149, 5.316, 21.192], [5.063, 1.199, 21.201], [7.974, 9.424, 21.196], [3.604, 3.257, 21.2], [6.518, 11.492, 21.207], [0.694, 7.371, 21.192], [4.663, 5.55, 21.591], [7.578, 1.427, 21.601], [1.748, 9.666, 21.602], [8.376, 5.079, 21.594], [2.548, 0.963, 21.609], [5.462, 9.195, 21.594], [7.577, 7.602, 23.009], [1.748, 3.488, 23.016], [4.661, 11.731, 23.012], [5.459, 3.022, 23.017], [8.376, 11.257, 23.011], [2.549, 7.142, 23.013], [6.518, 5.313, 23.418], [0.688, 1.194, 23.419], [3.61, 9.434, 23.413], [5.064, 7.371, 23.418], [7.974, 3.253, 23.419], [2.149, 11.495, 23.419], [3.634, 4.82, 23.936], [6.547, 0.697, 23.936], [0.722, 8.935, 23.934], [0.664, 5.809, 23.935], [3.576, 1.693, 23.941], [6.493, 9.927, 23.933], [5.679, 3.177, 25.615], [8.593, 11.418, 25.598], [2.78, 7.296, 25.616], [7.349, 7.446, 25.605], [1.526, 3.332, 25.625], [4.445, 11.574, 25.598], [7.843, 4.697, 25.587], [2.002, 0.595, 25.586], [4.933, 8.82, 25.585], [5.192, 5.927, 25.592], [8.107, 1.803, 25.588], [2.296, 10.04, 25.577]]}, "structure_relaxed_in_r2scan": {"lattice_angstrom": [[8.74, 0.0, 0.0], [0.0, 12.361, 0.0], [-1.515, -0.969, 45.06]], "species": ["Ti", "Ti", "Ti", "Ti", "Ti", "Ti", "Ti", "Ti", "Ti", "Ti", "Ti", "Ti", "Si", "Si", "Si", "Si", "Si", "Si", "Si", "Si", "Si", "Si", "Si", "Si", "Ti", "Ti", "Ti", "Ti", "Ti", "Ti", "Ti", "Ti", "Ti", "Ti", "Ti", "Ti", "Al", "Al", "Al", "Al", "Al", "Sb", "Al", "Sb", "Al", "Sb", "Al", "Al", "Sb", "Sb", "Al", "Sb", "Sb", "Sb", "Al", "Sb", "Al", "Al", "Sb", "Sb", "Al", "Al", "Al", "Sb", "Al", "Sb", "Al", "Al", "Al", "Al", "Sb", "Sb", "Sb", "Sb", "Al", "Al", "Al", "Al", "Sb", "Sb", "Sb", "Sb", "Al", "Al", "Al", "Al", "Sb", "Sb", "Sb", "Sb", "Al", "Al", "Al", "Al", "Sb", "Sb", "Sb", "Sb", "Al", "Al", "Al", "Al", "Sb", "Sb", "Sb", "Sb", "Al", "Al", "Al", "Al", "Sb", "Sb", "Sb", "Sb", "Sb", "Sb", "Al", "Al", "Sb", "Al", "Al", "Sb", "Al", "Al", "Sb", "Al", "Sb", "Al", "Sb", "Sb", "Sb", "Ti", "Sb", "Sb", "Sb", "Sb", "Al", "Al", "Al", "Al", "Ti", "Ti", "Ti", "Ti", "Ti", "Ti", "Ti", "Ti", "Ti", "Ti", "Ti", "Ti", "Si", "Si", "Si", "Si", "Si", "Si", "Si", "Si", "Si", "Si", "Si", "Si", "Ti", "Ti", "Ti", "Ti", "Ti", "Ti", "Ti", "Ti", "Ti", "Ti", "Ti", "Ti", "Ti", "Ti", "Ti", "Ti", "Ti", "Ti", "Si", "Si", "Si", "Si", "Si", "Si", "Ti", "Ti", "Ti", "Ti", "Ti", "Ti", "Ti", "Ti", "Ti", "Ti", "Ti", "Ti", "Si", "Si", "Si", "Si", "Si", "Si", "Si", "Si", "Si", "Si", "Si", "Si", "Ti", "Ti", "Ti", "Ti", "Ti", "Ti", "Ti", "Ti", "Ti", "Ti", "Ti", "Ti", "Ti", "Ti", "Ti", "Ti", "Ti", "Ti", "Si", "Si", "Si", "Si", "Si", "Si"], "cartesian_positions_angstrom": [[2.213, 9.882, -17.895], [2.22, 6.803, -17.883], [5.099, 2.673, -17.851], [5.116, 5.77, -17.844], [8.002, 10.906, -17.836], [8.062, 1.663, -17.818], [3.664, 0.104, -17.335], [8.041, 6.278, -17.33], [5.146, 10.399, -17.321], [0.733, 4.2, -17.301], [2.175, 2.156, -17.299], [6.59, 8.347, -17.306], [6.18, 0.353, -16.888], [1.156, 12.193, -16.884], [0.372, 8.576, -16.866], [6.93, 4.01, -16.84], [4.07, 8.118, -16.831], [3.252, 4.459, -16.809], [3.236, 10.585, -15.661], [1.236, 6.06, -15.651], [4.058, 1.945, -15.601], [6.184, 6.467, -15.604], [6.997, 10.171, -15.466], [0.332, 2.386, -15.429], [8.032, 0.082, -15.035], [6.566, 2.129, -14.987], [0.777, 10.432, -14.976], [2.208, 8.356, -14.95], [3.711, 6.308, -14.922], [5.082, 4.183, -14.871], [5.069, 11.965, -14.654], [8.067, 4.756, -14.619], [2.194, 0.558, -14.57], [8.1, 7.806, -14.591], [5.086, 8.89, -14.514], [2.217, 3.734, -14.45], [1.315, 6.327, -13.278], [2.984, 10.632, -13.267], [4.294, 1.983, -13.206], [6.018, 6.234, -13.215], [0.893, 8.957, -12.555], [6.738, 0.543, -12.527], [0.539, 11.75, -12.511], [6.662, 3.632, -12.519], [3.666, 4.879, -12.481], [3.592, 7.745, -12.345], [5.401, 10.64, -12.285], [0.614, 4.151, -12.241], [6.958, 8.399, -12.05], [1.931, 1.794, -11.963], [2.047, 9.195, -10.07], [0.063, 10.989, -9.82], [4.262, 10.738, -9.835], [4.212, 4.643, -9.804], [6.516, 3.325, -9.762], [0.084, 4.638, -9.646], [6.599, 9.45, -9.596], [2.165, 2.998, -9.53], [6.523, 1.578, -7.707], [2.183, 7.817, -7.719], [4.413, 12.314, -7.672], [8.697, 12.406, -7.606], [4.306, 6.225, -7.646], [6.562, 7.69, -7.614], [0.064, 6.265, -7.567], [2.211, 1.408, -7.486], [2.185, 3.09, -5.463], [2.185, 9.27, -5.463], [6.555, 3.09, -5.463], [6.555, 9.27, -5.463], [0.0, 10.816, -5.463], [0.0, 4.635, -5.463], [4.37, 10.816, -5.463], [4.37, 4.635, -5.463], [4.37, 6.18, -3.278], [4.37, 0.0, -3.278], [0.0, 6.18, -3.278], [0.0, 0.0, -3.278], [2.185, 1.545, -3.278], [2.185, 7.725, -3.278], [6.555, 1.545, -3.278], [6.555, 7.725, -3.278], [6.555, 9.27, -1.092], [6.555, 3.09, -1.092], [2.185, 9.27, -1.092], [2.185, 3.09, -1.092], [4.37, 4.635, -1.092], [4.37, 10.816, -1.092], [0.0, 4.635, -1.092], [0.0, 10.816, -1.092], [0.0, 0.0, 1.092], [0.0, 6.18, 1.092], [4.37, 0.0, 1.092], [4.37, 6.18, 1.092], [6.555, 7.725, 1.092], [6.555, 1.545, 1.092], [2.185, 7.725, 1.092], [2.185, 1.545, 1.092], [2.185, 3.09, 3.278], [2.185, 9.27, 3.278], [6.555, 3.09, 3.278], [6.555, 9.27, 3.278], [0.0, 10.816, 3.278], [0.0, 4.635, 3.278], [4.37, 10.816, 3.278], [4.37, 4.635, 3.278], [4.37, 6.18, 5.463], [4.37, 0.0, 5.463], [0.0, 6.18, 5.463], [0.0, 0.0, 5.463], [2.185, 1.545, 5.463], [2.185, 7.725, 5.463], [6.555, 1.545, 5.463], [6.555, 7.725, 5.463], [8.749, 4.493, 7.485], [4.367, 4.565, 7.576], [6.538, 3.064, 7.615], [6.606, 9.353, 7.631], [0.058, 10.849, 7.664], [2.174, 3.023, 7.673], [2.218, 9.228, 7.727], [4.355, 10.85, 7.743], [4.634, 6.351, 9.49], [0.138, 5.985, 9.603], [6.92, 7.715, 9.683], [8.597, 0.094, 9.766], [2.274, 7.55, 9.838], [4.159, 0.149, 9.887], [6.332, 1.712, 9.873], [1.996, 1.787, 10.029], [8.283, 4.556, 11.9], [8.286, 1.68, 11.956], [4.877, 9.001, 12.018], [5.009, 5.598, 12.022], [8.58, 11.348, 12.526], [4.384, 11.873, 12.534], [7.469, 7.667, 12.549], [2.499, 7.501, 12.605], [5.664, 2.791, 12.619], [1.815, 3.142, 12.672], [6.47, 10.006, 14.104], [6.562, 0.636, 14.121], [0.674, 5.86, 14.095], [0.67, 8.999, 14.15], [3.59, 4.742, 14.116], [3.575, 1.684, 14.254], [6.58, 5.307, 14.376], [5.064, 7.382, 14.382], [7.98, 3.164, 14.418], [2.14, 11.522, 14.427], [3.536, 9.467, 14.545], [0.704, 1.171, 14.552], [7.52, 7.617, 15.058], [2.613, 7.119, 15.079], [5.488, 3.064, 15.11], [1.669, 3.508, 15.142], [8.403, 11.271, 15.227], [4.63, 11.667, 15.237], [4.686, 5.547, 16.342], [8.384, 5.035, 16.35], [5.433, 9.193, 16.372], [7.582, 1.426, 16.415], [1.722, 9.722, 16.408], [2.536, 0.914, 16.443], [0.689, 7.373, 16.792], [3.594, 3.246, 16.844], [5.064, 1.2, 16.874], [2.159, 5.322, 16.855], [7.948, 9.417, 16.874], [6.509, 11.487, 16.892], [6.541, 6.85, 17.359], [3.579, 7.883, 17.375], [6.506, 3.773, 17.396], [0.7, 2.73, 17.421], [3.592, 10.956, 17.49], [0.679, 12.016, 17.476], [2.796, 1.135, 19.024], [5.691, 9.346, 18.992], [8.606, 5.24, 18.982], [4.433, 5.391, 18.975], [7.328, 1.264, 19.011], [1.494, 9.487, 19.005], [4.93, 2.666, 19.024], [7.83, 10.876, 19.043], [2.007, 6.769, 19.007], [2.283, 3.866, 19.021], [5.192, 12.098, 19.045], [8.103, 7.954, 19.011], [6.548, 6.871, 20.677], [0.722, 2.755, 20.677], [3.633, 10.999, 20.697], [6.487, 3.745, 20.685], [0.658, 11.985, 20.686], [3.568, 7.871, 20.669], [2.145, 5.313, 21.184], [5.061, 1.198, 21.19], [7.971, 9.422, 21.187], [3.6, 3.255, 21.188], [6.516, 11.49, 21.2], [0.69, 7.368, 21.175], [4.658, 5.546, 21.582], [7.575, 1.421, 21.593], [1.744, 9.661, 21.592], [8.373, 5.078, 21.584], [2.545, 0.962, 21.6], [5.46, 9.194, 21.585], [7.575, 7.597, 23.01], [1.744, 3.483, 23.017], [4.66, 11.732, 23.02], [5.457, 3.02, 23.021], [8.375, 11.254, 23.016], [2.546, 7.143, 23.009], [6.515, 5.309, 23.421], [0.684, 1.19, 23.42], [3.609, 9.432, 23.413], [5.06, 7.369, 23.417], [7.97, 3.251, 23.416], [2.147, 11.493, 23.421], [3.631, 4.819, 23.919], [6.548, 0.694, 23.934], [0.721, 8.931, 23.921], [0.66, 5.804, 23.914], [3.569, 1.693, 23.927], [6.489, 9.923, 23.921], [5.695, 3.189, 25.609], [8.611, 11.429, 25.595], [2.798, 7.308, 25.602], [7.329, 7.427, 25.596], [1.507, 3.314, 25.616], [4.424, 11.56, 25.594], [7.853, 4.691, 25.579], [2.005, 0.599, 25.582], [4.938, 8.823, 25.578], [5.18, 5.918, 25.583], [8.103, 1.798, 25.585], [2.288, 10.032, 25.571]]}}], "notes_on_the_results": {"notes": ["the search could add or remove atoms at the chemical potentials given, as if from a reservoir, and the interface energy includes what that gained; had the two crystals been their only source, with pure elements left over, the same cells would give 1.40 J/m², or less if those elements reacted in turn"]}, "run_times": ["structure search with the learned potential PET-MAD, 2 runs (166 to 236 atoms): 1,007 to 1,153 s each on 16 vCPUs (AMD EPYC).", "r²SCAN relaxation in our DFT code (166 atoms): 191 s on 16 vCPUs (Intel Xeon).", "r²SCAN single point in our DFT code (166 atoms): 565 s on 60 vCPUs (Intel Xeon).", "r²SCAN relaxation in our DFT code (236 atoms): 308 s on 60 vCPUs (AMD EPYC).", "r²SCAN single point in our DFT code (236 atoms): 179 s on 60 vCPUs (AMD EPYC)."]}